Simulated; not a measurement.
{"formula": "CoNi5Pt6", "space_group": "Cmmm", "property": "magnetic ground state among collinear orders", "method": {"name": "r²SCAN", "program": "dft", "known_error": "On metals of V to Ni other than oxides and halides in our tests, it told rightly whether a magnet has a net moment or is an antiferromagnet in 82 of 96, made strong magnets' net moments 14% too large on average, and gave moments to 13 of 22 that have no magnetic order. Its competing phases and elements may have used any of our builds. Put on one zero, their energies agreed within 0.13 meV per atom in nine of ten, but about one magnetic run in fifty ended in another state."}, "notes": ["The moments are spins alone, and a site's is that within a sphere whose radius is about 0.4 of its atom's shortest bond.", "A label such as Ni1 counts that element's sites, in the structure's order.", "The values with spin–orbit coupling rest on a further run, with no atom moved and the spins started along c. All the others leave it out.", "Moments that are too large can reverse the polarisation's sign, as they do in iron.", "In our tests r²SCAN made most magnetic metals' net moments too large, a few by over half. A weak moment can be several times too large, and even a large one may not be real."], "caution": "Some of these results are doubtful; see the notes after them.", "structure": {"cell": {"a": 3.841, "b": 11.526, "c": 7.145}, "sites": [["Co", "2a", 0, 0, 0], ["Ni", "2d", 0, 0, 0.5], ["Ni", "4i", 0, 0.3342, 0], ["Ni", "4j", 0, 0.3333, 0.5], ["Pt", "4l", 0, 0.5, 0.2505], ["Pt", "8n", 0, 0.1673, 0.2501]], "relaxed_in": "r²SCAN", "starting_structure": "a calculated one from the Alexandria database"}, "values": {"magnetic_order": "ferromagnetic", "kind_of_order_is_decided_in_this_method": true, "net_moment_μB_per_formula_unit": 9.17, "magnetisation_T": 0.68, "site_moments_μB": {"Co": 2.29, "Ni1": 0.99, "Ni2": 0.97, "Ni3": 0.98, "Pt1": 0.41, "Pt2": 0.42}, "spin_polarisation_at_fermi_level_percent": -62, "with_spin_orbit": {"sizes_of_spin_moments_μB": {"Co": 2.26, "Ni": 0.93, "Pt": 0.39}, "net_spin_moment_μB_per_formula_unit": 8.79}, "without_it_on_the_same_k_points": {"sizes_of_spin_moments_μB": {"Co": 2.27, "Ni": 0.95, "Pt": 0.4}, "net_spin_moment_μB_per_formula_unit": 8.88}, "list_of_orders": [{"order": "parallel spins", "energy_meV_per_magnetic_atom": 0}, {"order": "spins opposed in none of the Co–Ni2 pairs at 2.69 Å, none of the Ni1–Ni3 pairs at 2.69 Å and half of the Co–Ni1 pairs at 3.60 Å", "energy_meV_per_magnetic_atom": 32}, {"order": "spins opposed in none of the Co–Ni2 pairs at 2.69 Å, none of the Ni1–Ni3 pairs at 2.69 Å and all of the Co–Ni1 pairs at 3.60 Å", "energy_meV_per_magnetic_atom": 49}, {"order": "Co opposed to Ni (spins opposed in all of the Co–Ni2 pairs at 2.69 Å, none of the Ni1–Ni3 pairs at 2.69 Å and all of the Co–Ni1 pairs at 3.60 Å)", "energy_meV_per_magnetic_atom": 51}]}, "ground_state": {"method": "r²SCAN", "program": "dft", "energy_above_hull_meV_per_atom": 0}, "notes_on_the_results": {"notes": ["By their coarse meshes of k-points, the list's energies can be several meV off.", "The polarisation is averaged over about 0.1 eV, and is negative since it favours the minority spin.", "This is the lowest state found from 37 collinear starts. The list's distances and energies, per Co or Ni atom, are from rougher runs with fewer k-points, on the structure relaxed from parallel spins. With the two compared states relaxed and with the full k-points, the best other state lies 33 meV per Co or Ni atom higher. The list leaves out further states, from +53 up."]}}